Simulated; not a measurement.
{"formula": "ZrTi2Cu2Zn2", "space_group": "C2/m", "property": "magnetic ground state among collinear orders", "method": {"name": "r²SCAN", "program": "dft", "known_error": "On metals with no moment on V to Ni or in an f shell in our tests, it told rightly whether a magnet has a net moment or is an antiferromagnet in 4 of 7, gave moments to 7 of 18 that have no magnetic order, and made weak magnets' moments several times too large. Its competing phases and elements may have used any of our builds. Put on one zero, their energies agreed within 0.13 meV per atom in nine of ten, but about one magnetic run in fifty ended in another state."}, "notes": ["The moments are spins alone, and a site's is that within a sphere whose radius is about 0.4 of its atom's shortest bond.", "r²SCAN can give a metal moments that are too large, or that the real one lacks, and can choose the wrong order."], "caution": "Some of these results are doubtful; see the notes after them.", "values": {"magnetic_order": "antiferromagnetic", "kind_of_order_is_decided_in_this_method": false, "net_moment_μB_per_formula_unit": 0.0, "site_moments_μB": {"Zr": [0.24, -0.24], "Ti": [0.68, -0.68]}, "list_of_orders": [{"order": "the ground state's order (spins opposed in none of the Ti–Ti pairs at 2.77 Å, all of the Ti–Zr pairs at 3.86 Å and 2/3 of the Ti–Ti pairs at 4.07 Å)", "energy_meV_per_magnetic_atom": -1.8}, {"order": "parallel spins", "energy_meV_per_magnetic_atom": 0}, {"order": "spins opposed in none of the Ti–Ti pairs at 2.77 Å and 1/3 at 4.07 Å (0.1 μB on Zr)", "energy_meV_per_magnetic_atom": 4.8}, {"order": "spins opposed in all of the Ti–Ti pairs at 2.77 Å, all of the Ti–Zr pairs at 3.86 Å and none of the Ti–Ti pairs at 4.07 Å (0.4 μB on Ti)", "energy_meV_per_magnetic_atom": 59}]}, "structure": {"cell": {"a": 9.024, "b": 4.247, "c": 5.629, "beta": 93.61}, "sites": [["Zr", "2a", 0, 0, 0], ["Ti", "4i", 0.3937, 0, 0.3102], ["Cu", "4i", 0.1262, 0, 0.4436], ["Zn", "4i", 0.3051, 0, 0.8107]], "relaxed_in": "r²SCAN", "starting_structure": "a calculated one from the Alexandria database"}, "ground_state": {"method": "r²SCAN", "program": "dft", "energy_above_hull_meV_per_atom": 96}, "notes_on_the_results": {"notes": ["By their coarse meshes of k-points, the list's energies can be several meV off.", "The magnetic order is undecided, since the lowest states are too close to rank with confidence. One of them has a net moment of 2.0 μB per formula unit, and the values are for another. Spins are parallel out to 2.78 Å, and opposed in all of the Ti–Ti pairs at 4.06 Å and in none at 4.09 Å. The spins form alternating (010) layers, 2.1 Å apart.", "This is the lowest state found from 15 collinear starts. The list's distances and energies, per Ti, are from rougher runs with fewer k-points, on the structure relaxed from parallel spins. With the two compared states relaxed and with the full k-points, this state lies 2.1 meV per Ti below parallel spins. The list leaves out further states, from +6.1 up."]}}